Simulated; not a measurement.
{"material": "amorphous Ti₆₄Y₃₆ oxide", "nominal_atomic_percent": {"O": 64.54, "Ti": 22.7, "Y": 12.77}, "how_its_cells_were_made": "The learned potential PET-MAD-S 1.6 cooled 6 melts of about 100 atoms (starting temperature 3000 to 3700 K) at 67 to 220 K/ps, with its pressure corrected to DFT's, to 45% of their starting temperature, and then to 300 K in a few ps. VASP, in r²SCAN+rVV10 without spin, then relaxed each glass's atoms and volume at 0 K. Springs kept the hot anions from pairing. So fast a quench leaves more disorder than a real glass has, and the composition may really crystallise or unmix.", "cell": "Number 5 of 6. One cell's values scatter about the glass's.", "atoms_in_the_cell": {"O": 67, "Ti": 23, "Y": 14}, "structure": {"method": "A learned potential's quench, last relaxed in r²SCAN+rVV10 by our DFT code.", "cubic_cell_side_angstrom": 10.723, "positions_angstrom": {"O": [[10.03, 6.04, 7.04], [6.98, 10.11, 3.61], [1.24, 2.59, 8.37], [1.52, 4.59, 6.79], [8.49, 6.68, 9.0], [9.25, 1.58, 8.18], [0.21, 2.16, 5.71], [6.38, 1.36, 2.06], [4.73, 2.99, 3.57], [10.23, 8.26, 9.75], [6.77, 9.97, 0.85], [2.34, 4.94, 1.34], [9.13, 0.95, 3.5], [4.1, 4.47, 7.05], [0.04, 4.73, 4.81], [3.25, 4.05, 9.53], [7.54, 0.43, 5.92], [1.21, 2.55, 0.59], [8.32, 3.29, 10.2], [4.21, 9.08, 7.81], [8.6, 8.17, 4.24], [3.89, 1.87, 8.32], [6.1, 8.4, 5.37], [4.01, 1.62, 0.26], [10.16, 10.43, 5.8], [10.07, 4.81, 9.34], [5.94, 4.49, 9.09], [3.76, 7.01, 6.03], [5.87, 2.73, 5.89], [10.08, 6.11, 2.41], [7.0, 7.49, 1.81], [5.96, 7.66, 10.16], [4.95, 10.27, 9.8], [1.53, 2.39, 3.35], [4.11, 9.32, 1.09], [1.14, 7.42, 7.6], [8.47, 8.54, 6.93], [8.59, 3.05, 5.33], [3.94, 0.52, 2.7], [2.35, 9.11, 5.91], [6.37, 6.69, 7.43], [8.7, 1.27, 0.83], [7.96, 4.39, 7.52], [1.24, 10.25, 3.56], [7.34, 5.4, 0.45], [1.51, 10.51, 7.79], [0.11, 10.7, 10.08], [8.02, 10.25, 9.25], [1.5, 8.23, 1.76], [2.82, 4.69, 4.27], [8.13, 5.83, 5.4], [4.46, 10.67, 5.69], [1.18, 7.08, 4.52], [5.21, 3.81, 0.77], [1.19, 6.25, 10.12], [1.77, 10.67, 1.07], [3.68, 6.76, 8.86], [2.85, 2.52, 5.82], [5.03, 6.02, 2.64], [9.42, 9.5, 1.63], [9.72, 3.47, 2.26], [2.3, 8.96, 9.77], [3.69, 8.57, 3.67], [7.58, 4.68, 3.23], [5.68, 5.18, 5.23], [3.88, 6.91, 0.61], [6.38, 1.76, 9.39]], "Ti": [[2.38, 8.88, 7.75], [7.22, 4.09, 5.87], [9.41, 4.82, 3.46], [5.09, 0.19, 0.93], [9.21, 1.21, 5.27], [2.9, 5.72, 10.32], [8.19, 1.34, 9.69], [7.89, 10.67, 2.1], [0.84, 9.16, 0.15], [1.44, 3.46, 4.79], [4.64, 6.18, 7.36], [7.75, 4.84, 9.45], [5.83, 6.42, 1.02], [4.15, 8.8, 5.42], [0.95, 6.2, 6.07], [10.51, 6.58, 8.86], [8.13, 6.75, 7.05], [7.67, 9.31, 5.27], [2.74, 9.85, 2.48], [4.41, 3.88, 5.11], [4.98, 3.12, 9.81], [2.76, 3.24, 7.66], [4.34, 8.5, 10.0]], "Y": [[0.21, 4.49, 0.67], [8.03, 8.41, 10.62], [5.67, 1.1, 4.24], [9.89, 10.11, 8.04], [3.28, 2.94, 1.92], [1.68, 0.44, 5.58], [2.06, 1.09, 9.79], [6.71, 6.72, 3.88], [10.14, 3.54, 7.39], [2.88, 6.55, 2.87], [7.39, 3.29, 1.53], [10.54, 8.37, 3.3], [0.06, 1.22, 1.91], [5.46, 0.37, 7.8]]}}, "density": {"method": "The volume that VASP's r²SCAN+rVV10 gave after the learned potential's quench.", "known_error": "It was 4% from the measured density (root mean square) in 45 oxide glasses and dense films.", "g_per_cm3": 4.6}, "thermal_conductivity": {"method": "Calculated by the harmonic theory of Allen and Feldman, in r²SCAN+rVV10 without spin, by our plane-wave PAW DFT code. That relaxed the cell's atoms again at its volume, to 0.003 eV/Å, and found its force constants by perturbation theory, at 500 eV and Γ. They were interpolated to 4×4×4 wavevectors, with the long-ranged forces of the Born charges. A mode's diffusivity sums its couplings to the others by the heat flux, and we gave that sum's delta function a Gaussian's standard deviation of 1.1 meV, which is four spacings of the lower half of the modes. The modes have Bose–Einstein statistics, and the structure is frozen at every temperature. Anharmonicity, the long free paths of sound waves, any electrons' heat and a film's interfaces are left out.", "known_error": "It usually reads low, and it failed its check on films. For about 55 bulk oxide glasses at room temperature, it gave a median 0.8 of the measured value, and 0.65 to 1.1 for eight in ten. About a quarter of those were measured as diffusivities, which we multiplied by our own heat capacities. For 19 oxide and nitride films the median was 0.8 too, but that range was 0.5 to 1.6, and it predicted the changes between one laboratory's films no better than assuming none. In–Zn and In–Ga–Zn oxides read 0.45 to 0.75, and no oxide of Hf or Zr could be checked. Other temperatures are nearly unchecked, and the cold values can be much lower still, as Si₃N₄'s was at 100 K.", "at_300_k_w_per_m_k": 1.04, "along_x_y_and_z_at_300_k_w_per_m_k": [1.07, 1.05, 1.02], "by_temperature_w_per_m_k": {"100 K": 0.489, "150 K": 0.702, "200 K": 0.856, "250 K": 0.965, "300 K": 1.04, "400 K": 1.14, "500 K": 1.19, "600 K": 1.22}}, "dielectric_response": {"method": "Perturbation theory in r²SCAN+rVV10 by our DFT code, on a shifted 2×2×2 mesh, with the ions' part from the harmonic modes at Γ. One soft mode can dominate that part in a cell.", "known_error": "These weren't themselves checked against measurements. In 356 oxide cells both constants were a median 2% above those of a method in VASP, whose static constant erred by about 25% against measured oxides. That one was 1.6 to 1.8 times too high for five of nine films with much La or Zr, and only 0.4 to 0.6 of the four highest measured constants, those of Nb₂O₅, SrTa₂O₆, LaLuO₃ and a bismuth borate.", "electronic_dielectric_constant": 4.92, "static_dielectric_constant": 24.2, "mean_born_charges_e": {"O": -2.53, "Ti": 4.91, "Y": 4.04}}, "notes_on_the_results": {"remarks": ["1 of the 6 melts showed Bragg peaks at first, and ended amorphous only when cooled again, faster."]}, "run_times": ["r²SCAN+rVV10 relaxation, perturbation theory with a field and Allen–Feldman sums in our DFT code (104 atoms): 645 s on 16 vCPUs (AMD EPYC)."]}